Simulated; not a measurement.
{"series": "Ions by the loss of GeH3 from M(GeH3)(NMe2)3, in the gas", "what_changes": "the central atom, M", "about": "These values are gathered from the members' own records, and the series may have further members that aren't given here. A pair of members is compared in the methods that have both. The methods disagree on it if two put it in opposite orders, each by more than any stated margin, and it's otherwise too close to tell if one is within that margin. Signs are counted likewise. A percentage is null where the mean size is within the margin. Agreement between methods doesn't show that they're right.", "quantities": [{"quantity": "the threshold at 0 K of dissociative attachment, with the electron on what is lost, in eV", "methods_and_checks": ["A threshold is the least energy that an electron has to bring for the parts at rest, with no barrier or resonance calculated, and a negative one means that the step gives out energy. Single points in PySCF, in a triple-zeta basis with diffuse functions (quadruple zeta for CCSD(T)), on ωB97X-D3(BJ) structures, with a shared spin–orbit shift and, unless the value is vertical, zero-point energy. A member may never have been made. Each ion has the lowest form that any start reached. Other isomers weren't searched for, and may lie lower. Thresholds of attachment aren't checked against measurements."], "members": [{"member": "e⁻ + Ti(GeH3)(NMe2)3 → Ti(NMe2)3 + GeH3⁻", "ωB97M-V": 0.73, "PBE0-D3(BJ)": 0.89, "r²SCAN-D4": 0.97, "B2GP-PLYP-D3(BJ)": 1.31}, {"member": "e⁻ + Zr(GeH3)(NMe2)3 → Zr(NMe2)3 + GeH3⁻", "ωB97M-V": 1.29, "PBE0-D3(BJ)": 1.31, "r²SCAN-D4": 1.21, "B2GP-PLYP-D3(BJ)": 1.56}, {"member": "e⁻ + Hf(GeH3)(NMe2)3 → Hf(NMe2)3 + GeH3⁻", "ωB97M-V": 1.56, "PBE0-D3(BJ)": 1.54, "r²SCAN-D4": 1.46, "B2GP-PLYP-D3(BJ)": 1.78}, {"member": "e⁻ + Si(GeH3)(NMe2)3 → Si(NMe2)3 + GeH3⁻", "ωB97M-V": 1.62, "PBE0-D3(BJ)": 1.55, "r²SCAN-D4": 1.39, "B2GP-PLYP-D3(BJ)": 1.74}], "agreement": {"margin": 0.05, "all methods": {"on_each_member's_sign": {"agree": 4, "disagree": 0}, "on_each_pair's_order": {"agree": 5, "disagree": 1}}, "PBE0-D3(BJ) against ωB97M-V": {"on_each_member's_sign": {"agree": 4, "disagree": 0}, "on_each_pair's_order": {"agree": 5, "disagree": 0, "too_close_to_tell": 1}, "mean_difference": 0.0225, "mean_absolute_difference_as_percent_of_the_mean_size": 5.2, "mean_absolute_difference_in_changes_between_members_as_percent_of_their_mean_size": 24.8}, "r²SCAN-D4 against ωB97M-V": {"on_each_member's_sign": {"agree": 4, "disagree": 0}, "on_each_pair's_order": {"agree": 5, "disagree": 1}, "mean_difference": -0.0425, "mean_absolute_difference_as_percent_of_the_mean_size": 12.5, "mean_absolute_difference_in_changes_between_members_as_percent_of_their_mean_size": 48.6}, "B2GP-PLYP-D3(BJ) against ωB97M-V": {"on_each_member's_sign": {"agree": 4, "disagree": 0}, "on_each_pair's_order": {"agree": 5, "disagree": 0, "too_close_to_tell": 1}, "mean_difference": 0.297, "mean_absolute_difference_as_percent_of_the_mean_size": 22.9, "mean_absolute_difference_in_changes_between_members_as_percent_of_their_mean_size": 48.6}}}, {"quantity": "the threshold at 0 K of dissociative ionisation, in eV", "methods_and_checks": ["A threshold is the least energy that an electron has to bring for the parts at rest, with no barrier or resonance calculated, and a negative one means that the step gives out energy. Single points in PySCF, in a triple-zeta basis with diffuse functions (quadruple zeta for CCSD(T)), on ωB97X-D3(BJ) structures, with a shared spin–orbit shift and, unless the value is vertical, zero-point energy. A member may never have been made. Each ion has the lowest form that any start reached. Other isomers weren't searched for, and may lie lower. The check that follows covers only the members that are marked as within it. On 16 measured thresholds of dissociative ionisation (of halomethanes, three hydrides and three carbonyls), ωB97M-V is off by a mean of 0.25 eV (2.1%), which passes the limit of 3% that was set beforehand, as do its trends."], "members": [{"member": "e⁻ + Ti(GeH3)(NMe2)3 → Ti(NMe2)3⁺ + GeH3 + 2 e⁻", "ωB97M-V": 8.12, "PBE0-D3(BJ)": 8.07, "r²SCAN-D4": 7.95, "B2GP-PLYP-D3(BJ)": 8.14}, {"member": "e⁻ + Zr(GeH3)(NMe2)3 → Zr(NMe2)3⁺ + GeH3 + 2 e⁻", "ωB97M-V": 8.09, "PBE0-D3(BJ)": 8.02, "r²SCAN-D4": 7.94, "B2GP-PLYP-D3(BJ)": 8.15}, {"member": "e⁻ + Hf(GeH3)(NMe2)3 → Hf(NMe2)3⁺ + GeH3 + 2 e⁻", "ωB97M-V": 8.42, "PBE0-D3(BJ)": 8.35, "r²SCAN-D4": 8.28, "B2GP-PLYP-D3(BJ)": 8.48}, {"member": "e⁻ + Si(GeH3)(NMe2)3 → Si(NMe2)3⁺ + GeH3 + 2 e⁻", "ωB97M-V": 8.03, "PBE0-D3(BJ)": 8.11, "r²SCAN-D4": 7.98, "B2GP-PLYP-D3(BJ)": 8.07}], "agreement": {"margin": 0.05, "all methods": {"on_each_member's_sign": {"agree": 4, "disagree": 0}, "on_each_pair's_order": {"agree": 3, "disagree": 1, "too_close_to_tell": 2}}, "PBE0-D3(BJ) against ωB97M-V": {"on_each_member's_sign": {"agree": 4, "disagree": 0}, "on_each_pair's_order": {"agree": 3, "disagree": 1, "too_close_to_tell": 2}, "mean_difference": -0.0275, "mean_absolute_difference_as_percent_of_the_mean_size": 0.8, "mean_absolute_difference_in_changes_between_members_as_percent_of_their_mean_size": 39.2}, "r²SCAN-D4 against ωB97M-V": {"on_each_member's_sign": {"agree": 4, "disagree": 0}, "on_each_pair's_order": {"agree": 3, "disagree": 0, "too_close_to_tell": 3}, "mean_difference": -0.127, "mean_absolute_difference_as_percent_of_the_mean_size": 1.6, "mean_absolute_difference_in_changes_between_members_as_percent_of_their_mean_size": 30.8}, "B2GP-PLYP-D3(BJ) against ωB97M-V": {"on_each_member's_sign": {"agree": 4, "disagree": 0}, "on_each_pair's_order": {"agree": 5, "disagree": 0, "too_close_to_tell": 1}, "mean_difference": 0.045, "mean_absolute_difference_as_percent_of_the_mean_size": 0.6, "mean_absolute_difference_in_changes_between_members_as_percent_of_their_mean_size": 11.7}}}, {"quantity": "the threshold at 0 K of dissociative attachment, with the electron on what remains, in eV", "methods_and_checks": ["A threshold is the least energy that an electron has to bring for the parts at rest, with no barrier or resonance calculated, and a negative one means that the step gives out energy. Single points in PySCF, in a triple-zeta basis with diffuse functions (quadruple zeta for CCSD(T)), on ωB97X-D3(BJ) structures, with a shared spin–orbit shift and, unless the value is vertical, zero-point energy. A member may never have been made. Each ion has the lowest form that any start reached. Other isomers weren't searched for, and may lie lower. Thresholds of attachment aren't checked against measurements."], "members": [{"member": "e⁻ + Ti(GeH3)(NMe2)3 → Ti(NMe2)3⁻ + GeH3", "note": "The singlet of Ti(NMe2)3⁻ lies too close to its triplet to be sure of its spin.", "ωB97M-V": 2.33, "PBE0-D3(BJ)": 2.38, "r²SCAN-D4": 2.54, "B2GP-PLYP-D3(BJ)": 2.88}, {"member": "e⁻ + Zr(GeH3)(NMe2)3 → Zr(NMe2)3⁻ + GeH3", "ωB97M-V": 2.84, "PBE0-D3(BJ)": 2.81, "r²SCAN-D4": 2.73, "B2GP-PLYP-D3(BJ)": 2.88}, {"member": "e⁻ + Hf(GeH3)(NMe2)3 → Hf(NMe2)3⁻ + GeH3", "ωB97M-V": 3.08, "PBE0-D3(BJ)": 3.01, "r²SCAN-D4": 2.95, "B2GP-PLYP-D3(BJ)": 3.1}, {"member": "e⁻ + Si(GeH3)(NMe2)3 → Si(NMe2)3⁻ + GeH3", "ωB97M-V": 2.13, "PBE0-D3(BJ)": 2.23, "r²SCAN-D4": 2.1, "B2GP-PLYP-D3(BJ)": 2.34}], "agreement": {"margin": 0.05, "all methods": {"on_each_member's_sign": {"agree": 4, "disagree": 0}, "on_each_pair's_order": {"agree": 5, "disagree": 0, "too_close_to_tell": 1}}, "PBE0-D3(BJ) against ωB97M-V": {"on_each_member's_sign": {"agree": 4, "disagree": 0}, "on_each_pair's_order": {"agree": 6, "disagree": 0}, "mean_difference": 0.0125, "mean_absolute_difference_as_percent_of_the_mean_size": 2.4, "mean_absolute_difference_in_changes_between_members_as_percent_of_their_mean_size": 17.6}, "r²SCAN-D4 against ωB97M-V": {"on_each_member's_sign": {"agree": 4, "disagree": 0}, "on_each_pair's_order": {"agree": 6, "disagree": 0}, "mean_difference": -0.015, "mean_absolute_difference_as_percent_of_the_mean_size": 4.6, "mean_absolute_difference_in_changes_between_members_as_percent_of_their_mean_size": 32.7}, "B2GP-PLYP-D3(BJ) against ωB97M-V": {"on_each_member's_sign": {"agree": 4, "disagree": 0}, "on_each_pair's_order": {"agree": 5, "disagree": 0, "too_close_to_tell": 1}, "mean_difference": 0.205, "mean_absolute_difference_as_percent_of_the_mean_size": 7.9, "mean_absolute_difference_in_changes_between_members_as_percent_of_their_mean_size": 52.4}}}]}